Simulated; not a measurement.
{"formula": "Y2CoIn8", "space_group": "P4/mmm", "property": "magnetic moments under pressure", "method": {"name": "r²SCAN, from cells of slightly less and more volume with the shape and atoms relaxed, at 0 K", "program": "dft", "known_error": "In our tests of r²SCAN on three strongly magnetic metals, the net moment's fall with pressure was within 12% of the measured one in two of them, but three times too small in YFe₂, and in 29 crystals whose d ln m/d ln V was 1 or more, another meta-GGA found no magnetic order in half, and typically differed by a factor of two in the rest."}, "caution": "The crystal's structure or ground state is in some doubt; see the notes after the results.", "structure": {"cell": {"a": 4.566, "c": 12.095}, "sites": [["Y", "2g", 0, 0, 0.3067], ["Co", "1a", 0, 0, 0], ["In", "2e", 0, 0.5, 0.5], ["In", "2h", 0.5, 0.5, 0.3061], ["In", "4i", 0, 0.5, 0.1184]], "relaxed_in": "r²SCAN", "starting_structure": "a calculated one from the Materials Project"}, "values": {"log_moment_slope_with_log_volume": null, "hydrostatic_bulk_modulus_GPa": null}, "ground_state": {"method": "r²SCAN", "program": "dft", "energy_above_hull_meV_per_atom": 0, "magnetic_order": "antiferromagnetic", "kind_of_order_is_decided_in_this_method": false}, "notes_on_the_results": {"notes": ["The moments end in another state, even with no strain, so the numbers that follow may be far off, and don't count as results. With 2% less and more volume (steps of 0.02 in ln V), and the shape and atoms relaxed, in the same magnetic order, the pressure changes by +1.42 and −1.19 GPa, which is a bulk modulus of 65.4 GPa. Each 1% of volume changes a by 0.33% and c by 0.33%. The moments are too weak for a slope, at 0.035 μB per atom. From the squeezed cell to the stretched one, the integral of the spin density's size is 0.000, 0.035 and 0.090 μB per atom.", "The remaining notes are on the crystal's structure and ground state.", "The magnetic order is undecided, since the lowest states are too close to rank with confidence. Only some starts reach its moments, and DFT often gives such a metal moments that the real one lacks, so this one's may not be real."]}, "run_times": {"this_property": ["r²SCAN relaxation in a fixed cell, 11 runs (22 atoms, 168 k-points, spin-polarised): from 65 s (2 steps) to 1.9 min (3 steps) on 16 vCPUs, summing to 16 min."]}}